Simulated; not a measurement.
{"series": "Decomposition of W(L)4 in the gas", "what_changes": "the ligand L", "about": "These values are gathered from the members' own records, and the series may have further members that aren't given here. A pair of members is compared in the methods that have both. The methods disagree on it if two put it in opposite orders, each by more than any stated margin, and it's otherwise too close to tell if one is within that margin. Signs are counted likewise. A percentage is null where the mean size is within the margin. Agreement between methods doesn't show that they're right.", "quantities": [{"quantity": "log10 of the forward rate per second of the first step of decomposition, or of a ceiling on it, at 300 °C", "methods_and_checks": ["Single points in Gaussian bases in the DFT code, on PBE0-D3(BJ) structures, for the single steps that a search with the learned potential OrbMol-v2 found likeliest. Saddles have transition-state theory's rates, and bonds that break without one a ceiling, from rejoining at every collision. The rates are for 10 Pa of the vapour in 100 Pa of N2, and are forward ones alone, so less is lost where the products rejoin. Surfaces, chains and routes of several steps aren't counted, and can be far faster. Against 5 measured rates of silanes' and aluminium alkyls' eliminations at high pressure, the rates were off by a mean factor of 18.1 in ωB97M-V, 19.8 in PBE0-D3(BJ) and 86.0 in r²SCAN-D4. As free-energy barriers, in ωB97M-V, 8 differences between them of over 0.2 eV (0.68 on average) were 29% off, and 100% had the right sign. So ωB97M-V missed our pass mark (tenfold, with differences under 50% off and 85% right in sign). No transition metal's rate was checked, nor the slowing at low pressure."], "members": [{"member": "WBr4", "note": "In ωB97M-V at 300 °C the fastest is WBr4 → WBr3 + Br, which has only a ceiling. It's for single molecules, with no oligomer counted.", "ωB97M-V": -10.9, "PBE0-D3(BJ)": -12.3, "r²SCAN-D4": -13.7, "ωB97M(2)": -12.7, "CCSD(T)": -11.9}, {"member": "WCl4", "note": "In ωB97M-V at 300 °C the fastest is WCl4 → WCl3 + Cl, which has only a ceiling. It's for single molecules, with no oligomer counted.", "ωB97M-V": -16.7, "PBE0-D3(BJ)": -17.1, "r²SCAN-D4": -18.6, "ωB97M(2)": -17.1, "CCSD(T)": -16.2}, {"member": "WF4", "note": "In ωB97M-V at 300 °C the fastest is WF4 → WF3 + F, which has only a ceiling. It's for single molecules, with no oligomer counted. Its own record has doubts.", "ωB97M-V": -30.3, "PBE0-D3(BJ)": -27.9, "r²SCAN-D4": -30.8, "ωB97M(2)": -31.1, "CCSD(T)": -30.7}], "agreement": {"margin": 0.5, "all methods": {"on_each_member's_sign": {"agree": 3, "disagree": 0}, "on_each_pair's_order": {"agree": 3, "disagree": 0}}, "PBE0-D3(BJ) against ωB97M-V": {"on_each_member's_sign": {"agree": 3, "disagree": 0}, "on_each_pair's_order": {"agree": 3, "disagree": 0}, "mean_difference": 0.2, "mean_absolute_difference_as_percent_of_the_mean_size": 7.3, "mean_absolute_difference_in_changes_between_members_as_percent_of_their_mean_size": 19.6}, "r²SCAN-D4 against ωB97M-V": {"on_each_member's_sign": {"agree": 3, "disagree": 0}, "on_each_pair's_order": {"agree": 3, "disagree": 0}, "mean_difference": -1.73, "mean_absolute_difference_as_percent_of_the_mean_size": 9.0, "mean_absolute_difference_in_changes_between_members_as_percent_of_their_mean_size": 11.9}, "ωB97M(2) against ωB97M-V": {"on_each_member's_sign": {"agree": 3, "disagree": 0}, "on_each_pair's_order": {"agree": 3, "disagree": 0}, "mean_difference": -1.0, "mean_absolute_difference_as_percent_of_the_mean_size": 5.2, "mean_absolute_difference_in_changes_between_members_as_percent_of_their_mean_size": 7.2}, "CCSD(T) against ωB97M-V": {"on_each_member's_sign": {"agree": 3, "disagree": 0}, "on_each_pair's_order": {"agree": 3, "disagree": 0}, "mean_difference": -0.3, "mean_absolute_difference_as_percent_of_the_mean_size": 3.3, "mean_absolute_difference_in_changes_between_members_as_percent_of_their_mean_size": 7.7}}}]}